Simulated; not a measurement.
{"formula": "LaY2S4", "space_group": "Cmcm", "property": "orbital make-up of the electronic states", "method": {"name": "r²SCAN, with Löwdin's projections of the states", "program": "our DFT code", "known_error": "In our tests on 61 crystals, our DFT code and VASP agreed within 0.05 eV on a centre and 1 point on a share nine times in ten, but another choice of orbitals often changes a share by 10 to 60% of itself, and typically moves a centre by 0.1 eV, or by 0.3 for an early metal's d and 0.7 for a metal's p."}, "notes": ["Our DFT code projects the states on free atoms' orbitals, made orthogonal by Löwdin's method, and our own script averages over energy, so counts and shares are approximate.", "A shell's centre is the mean energy of the middle 80% of its filled states, over all its element's atoms, and its marks are the means around their 10% and 90% points. Its count includes its share of the bonds, so a formally empty shell has one too.", "Energies are from the Fermi level, and states are counted down to −12 eV, or −17 for La 5d, Y 4d and S 3p. A shell may have gaps between its marks, so its centre is a mean and needn't be a level. Weight in a distant band can pull a mark far out, and the centre too.", "Densities of states are of both spins, and are converged to about 5%, except beside narrow peaks and in dips. Those at the Fermi level are averaged over about 0.1 eV, so beside a steep edge they take in its tail.", "The rest of the states lies in shells that aren't named, such as most elements' outer s, or in no orbital, as between the atoms. Most metals' empty p shells aren't projected on, so their neighbours' counts and shares take in part of that weight.", "The d shells of La and Y are wide enough to take in part of the neighbours' states, so their weight in the filled states and at the Fermi level can be too high.", "The f shell of La is empty in the free atom, so its count is mixed in from other states, and its weight in the filled states and at the Fermi level depends much on the projection."], "structure": {"cell": {"a": 3.917, "b": 13.004, "c": 13.231}, "sites": [["La", "4c", 0, 0.1212, 0.25], ["Y", "8f", 0, 0.3694, 0.0665], ["S", "4a", 0, 0, 0], ["S", "4c", 0, 0.4582, 0.25], ["S", "8f", 0, 0.2716, 0.6186]], "relaxed_in": "r²SCAN", "starting_structure": "a calculated one from the Alexandria database"}, "values": {"filled_shells": {"La 5d": {"electrons_per_atom": 1.8, "centre_eV": null, "lower_mark_eV": null, "upper_mark_eV": -1.4}, "La 4f": {"electrons_per_atom": 0.2, "centre_eV": -3.31, "lower_mark_eV": -5.2, "upper_mark_eV": -0.2}, "Y 4d": {"electrons_per_atom": 1.9, "centre_eV": null, "lower_mark_eV": null, "upper_mark_eV": -1.1}, "S 3p": {"electrons_per_atom": 4.7, "centre_eV": -4.75, "lower_mark_eV": -6.0, "upper_mark_eV": -3.6}}, "states_at_the_fermi_level_per_eV_per_atom": 0.24, "mean_states_per_eV_per_atom_in_ranges_from_the_fermi_level": {"−1.5 to 0 eV": 0.095, "−0.3 to 0 eV": 0.17, "0 to 0.3 eV": 0.51, "0 to 1.5 eV": 1.73}, "shares_at_the_fermi_level_percent": {"Y 4d": 48, "La 5d": 25, "La 4f": 12, "S 3p": 8, "the rest": 7}, "states_at_the_fermi_level_per_eV_per_atom_of_its_element": {"La 5d": 0.41, "La 4f": 0.2, "Y 4d": 0.4, "S 3p": 0.033}}, "ground_state": {"method": "r²SCAN", "program": "our DFT code", "energy_above_hull_meV_per_atom": 9, "magnetic_order": "none"}, "notes_on_the_results": {"notes": ["Part of La 5d lies far down, among the s bands, which pull its lower mark down to −12.7 eV, and can pull its centre too, which comes out at −5.29 eV, so neither is given as a value.", "Part of Y 4d lies far down, among the s bands, which pull its lower mark down to −13.0 eV, and can pull its centre too, which comes out at −5.33 eV, so neither is given as a value.", "Within 1.5 eV of the Fermi level the density of states, per eV and atom and averaged over about 0.1 eV, is highest (4.46) at +1.20 eV. Within 1.5 eV of the Fermi level it is lowest (0.013) at the lower end of that range."]}, "run_times": {"this_property": ["Our DFT code, r²SCAN single point with density of states (14 atoms, 300 k-points, 1,620-point k-mesh for the density of states): 59 s on 16 vCPUs (AMD EPYC)."]}}